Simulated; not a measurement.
{"formula": "Rh2MnSn", "space_group": "Fm-3m", "property": "Bader charges", "method": {"name": "r²SCAN, with Bader's analysis of the density", "program": "our DFT code", "known_error": "In our tests on over 100 crystals, our DFT code's and VASP's mean charges of an element differed by 0.01 e in the median, and by about 0.3 e at most, in perchlorates, where our DFT code's match a calculation with all the electrons."}, "notes": ["A Bader charge is not an oxidation state: in a salt it's usually smaller, and in an alloy it also counts how the atoms share the space.", "Our own script averages the atoms' charges, and gives any maximum of the density on a bond between two like atoms of a non-metal or metalloid to those atoms.", "Electrons between the atoms, as in an electride, count as an atom's unless the density has a maximum there.", "The values leave out spin–orbit coupling.", "The remaining notes are on the crystal's structure and ground state.", "r²SCAN can give a metal moments that are too large, or that the real one lacks, and can choose the wrong order."], "structure": {"cell": {"a": 6.253}, "sites": [["Rh", "8c", 0.25, 0.25, 0.25], ["Mn", "4a", 0, 0, 0], ["Sn", "4b", 0.5, 0.5, 0.5]], "relaxed_in": "r²SCAN", "starting_structure": "a calculated one from the Alexandria database"}, "values": {"mean_charges_e": {"Rh": -0.76, "Mn": 0.86, "Sn": 0.66}, "mean_basin_volumes_Å3": {"Rh": 17.5, "Mn": 10.7, "Sn": 15.3}}, "ground_state": {"method": "r²SCAN", "program": "our DFT code", "energy_above_hull_meV_per_atom": 0, "magnetic_order": "ferromagnetic"}, "notes_on_the_results": {"notes": ["The remaining notes are on the crystal's structure and ground state.", "The crystal's relaxation began in space group I4/mmm with 4 atoms in the primitive cell, and ended within 0.03 Å of the higher symmetry of space group Fm-3m."]}, "run_times": {"this_property": ["Our DFT code, r²SCAN single point with Bader charges (4 atoms, 15×15×15 k-mesh, spin-polarised): 36 s on 4 vCPUs (AMD EPYC)."]}}